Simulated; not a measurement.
{"formula": "C16H22N2", "space_group": "P-1", "property": "effective masses", "method": {"name": "r²SCAN+rVV10 without spin–orbit coupling or phonons, as the bare bands' conductivity masses, averaged over each edge's carriers at 300 K", "program": "The DFT code and BoltzTraP2 26.3.1"}, "notes": ["A carrier's mass is the harmonic mean over directions.", "The distance to the next band is the least at one k-point, among the states within 0.1 eV of the edge.", "A density-of-states mass gives the effective density of states at 300 K, and can lie under the conductivity mass where a band isn't parabolic.", "Coordinates of k are in the reciprocal axes of the conventional cell.", "The remaining notes are on the crystal's structure and ground state.", "In a crystal of molecules, the gap in r²SCAN+rVV10 was typically 35 to 45% narrower than by G₀W₀ in our tests."], "structure": {"cell": {"a": 7.819, "b": 8.738, "c": 10.402, "alpha": 68.63, "beta": 75.64, "gamma": 80.46}, "sites": [["C", "2i", 0.0437, 0.2941, 0.3533], ["C", "2i", 0.0495, 0.7755, 0.8088], ["C", "2i", 0.0804, 0.31, 0.2078], ["C", "2i", 0.0749, 0.8071, 0.9345], ["C", "2i", 0.1473, 0.359, 0.4087], ["C", "2i", 0.1559, 0.8369, 0.6771], ["C", "2i", 0.2247, 0.3962, 0.1177], ["C", "2i", 0.2539, 0.8776, 0.9019], ["C", "2i", 0.2914, 0.4411, 0.3172], ["C", "2i", 0.2716, 0.3963, 0.7297], ["C", "2i", 0.2846, 0.0155, 0.7575], ["C", "2i", 0.304, 0.9414, 0.6412], ["C", "2i", 0.3292, 0.4598, 0.1732], ["C", "2i", 0.385, 0.2473, 0.8054], ["C", "2i", 0.3959, 0.9901, 0.2266], ["C", "2i", 0.4394, 0.1185, 0.7315], ["H", "2i", 0.0317, 0.1048, 0.0362], ["H", "2i", 0.0671, 0.6943, 0.0268], ["H", "2i", 0.1167, 0.3461, 0.5195], ["H", "2i", 0.1308, 0.9766, 0.2531], ["H", "2i", 0.1576, 0.8279, 0.4732], ["H", "2i", 0.1423, 0.3637, 0.7304], ["H", "2i", 0.1635, 0.1003, 0.7533], ["H", "2i", 0.2547, 0.4128, 0.0061], ["H", "2i", 0.2478, 0.8072, 0.241], ["H", "2i", 0.2464, 0.4918, 0.7782], ["H", "2i", 0.2611, 0.9227, 0.9856], ["H", "2i", 0.3034, 0.0397, 0.5392], ["H", "2i", 0.3143, 0.1886, 0.9136], ["H", "2i", 0.3367, 0.4524, 0.6194], ["H", "2i", 0.3762, 0.4908, 0.3578], ["H", "2i", 0.3601, 0.7783, 0.9017], ["H", "2i", 0.3705, 0.0911, 0.2689], ["H", "2i", 0.4421, 0.5253, 0.1042], ["H", "2i", 0.4192, 0.0477, 0.1112], ["H", "2i", 0.4318, 0.8678, 0.631], ["H", "2i", 0.4738, 0.1853, 0.6173], ["H", "2i", 0.5034, 0.2895, 0.8157], ["N", "2i", 0.1016, 0.7941, 0.5804], ["N", "2i", 0.2368, 0.898, 0.2826]], "relaxed_in": "r²SCAN+rVV10", "starting_structure": "a measured one from the Crystallography Open Database"}, "values": {"electron_mass_mₑ": 5.0, "electron_masses_by_direction_mₑ": {"at 13° from [110]": 2.7, "at 23° from [1−10]": 5.5, "at 13° from the normal to the ab plane": 24}, "electron_density_of_states_mass_mₑ": 4.9, "effective_density_of_conduction_states_at_300_K_per_cm3": 2.8e+20, "conduction_bottom_at": "zone-boundary point k = (0, 0.5, 0)", "distance_to_the_next_conduction_band_eV": 0.12, "hole_mass_mₑ": 8.1, "hole_masses_by_direction_mₑ": {"at 7° from b": 4.0, "at 19° from a": 12, "at 9° from the normal to the ab plane": 26}, "hole_density_of_states_mass_mₑ": 7.2, "effective_density_of_valence_states_at_300_K_per_cm3": 4.9e+20, "valence_top_at": "zone-boundary point k = (0.5, 0, 0.5)", "distance_to_the_next_valence_band_eV": 0.05}, "ground_state": {"method": "r²SCAN+rVV10", "program": "dft", "energy_above_hull_meV_per_atom": 94, "magnetic_order": "none"}, "notes_on_the_results": {"notes": ["The remaining notes are on the crystal's structure and ground state.", "Its volume ends 7% smaller than in the measured structure from which it began. The calculation leaves out thermal and zero-point expansion."], "on_the_method": {"known_error": "We have no test on crystals of molecules or on bands as narrow as its electrons' and holes', whose masses depend strongly on the functional, and whose real carriers often hop as small polarons."}}, "run_times": {"this_property": ["r²SCAN+rVV10 single point with band energies, 6 runs (80 atoms, 18 k-points): from 8 s (bands at 1 k-point) to 2.3 min (bands at 320 k-points) on 16 vCPUs, summing to 5.3 min.", "BoltzTraP2, band interpolation and Boltzmann transport (80 atoms, 4 bands, 328 irreducible k-points): 4 s on 4 vCPUs (AMD EPYC).", "Together these used 85 vCPU-minutes."]}}